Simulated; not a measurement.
{"formula": "Cd4Al6O12Te", "space_group": "I-43m", "property": "second-order optical susceptibility", "method": {"name": "r²SCAN perturbation theory to third order, for the electrons at low frequency with the ions held", "program": "The DFT code, with our own scripts for the figures over directions", "known_error": "In our tests on 17 crystals with gaps over 1.5 eV in r²SCAN, a main entry was typically 15% from the one measured with infrared light and at worst 3 times it, in NaNO₂, and small entries were far rougher."}, "notes": ["The response has local fields but no excitons, and keeps r²SCAN's own gap, which is about 3.1 eV on its k-mesh, though a mesh can miss the band edges.", "d is half of χ⁽²⁾, in Voigt's notation with x, y and z along a, b and c. Symmetry, and Kleinman's at low frequency, gives the entries that aren't listed, and all change sign in the inverted crystal.", "A powder's d is Kurtz and Perry's root mean square over orientations, which ignores phase matching. The largest d is a size, without its sign.", "Miller's ratio is the powder's d over the cube of the mean linear susceptibility.", "A direction in square brackets is a lattice vector's.", "The values leave out spin–orbit coupling.", "The remaining notes are on the crystal's structure and ground state.", "The gap in r²SCAN is typically 20 to 30% too narrow, by our tests.", "With spin–orbit coupling a gap in r²SCAN is usually too narrow, so it needn't be nearer the real one than the gap without."], "structure": {"cell": {"a": 8.977}, "sites": [["Cd", "8c", 0.1799, 0.1799, 0.1799], ["Al", "12d", 0.25, 0.5, 0], ["O", "24g", 0.1436, 0.1436, 0.4207], ["Te", "2a", 0, 0, 0]], "relaxed_in": "r²SCAN", "starting_structure": "a calculated one from the Materials Project"}, "values": {"powder_d_pm_per_V": 0.85, "largest_d_with_pump_and_harmonic_polarised_alike_pm_per_V": 1.16, "light_polarised_for_that_d": "along [111]", "d_pm_per_V": {"d14": -1.0}, "refractive_index": 1.813, "miller_ratio_pm_per_V": 0.071}, "ground_state": {"method": "r²SCAN", "program": "dft", "energy_above_hull_meV_per_atom": 0, "magnetic_order": "none"}, "run_times": {"this_property": ["r²SCAN DFPT Raman tensors and χ⁽²⁾ with their ground state (23 atoms, 2×2×2 k-mesh, 3×3×3 k-mesh for the density and further k-points of its own for the field's response): 80 s on 16 vCPUs (AMD EPYC)."]}}